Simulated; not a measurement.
{"formula": "HfV3O9", "space_group": "Cc", "property": "orbital make-up of the electronic states", "method": {"name": "r²SCAN+U (U = 1 eV on V), with Löwdin's projections of the states", "program": "our DFT code", "known_error": "In our tests on eleven compounds of Cr to Ni, VASP's U, which acts on other orbitals than our DFT code's, gave the d states 1 to 9 points more of the valence edge, in one made the lowest empty state another band's, and moved the d states' centre up by up to 0.4 eV and the anion's p down by up to 0.6 in the five where those were compared, while another choice of orbitals often changes a share by 10 to 60% of itself."}, "notes": ["Our DFT code projects the states on free atoms' orbitals, made orthogonal by Löwdin's method, and our own script averages over energy, so counts and shares are approximate.", "A shell's centre is the mean energy of the middle 80% of its filled states, over all its element's atoms, and its marks are the means around their 10% and 90% points. Its count includes its share of the bonds, so a formally empty shell has one too.", "What a shell has below the lowest energy that is counted, as in the 2s bands of N, O and F, is left out, so its count can be short.", "Energies are from the valence-band top, and states are counted down to −12 eV. A shell may have gaps between its marks, so its centre is a mean and needn't be a level. Weight in a distant band can pull a mark far out, and the centre too.", "The U lowers the filled states of the shell that it acts on and raises the empty ones, so these figures depend on its size.", "The shares of the highest filled and the lowest empty state are means over any states that are degenerate with them. Those within 0.3 eV can differ, since a flatter band nearby can outweigh that state.", "The rest of the states lies in shells that aren't named, such as most elements' outer s, or in no orbital, as between the atoms. Most metals' empty p shells aren't projected on, so their neighbours' counts and shares take in part of that weight.", "These states are calculated without spin–orbit coupling, which would split Hf 5d.", "The remaining notes are on the crystal's structure and ground state.", "r²SCAN+U can choose the wrong magnetic order, or give one to a crystal that really has none.", "A U can give moments to a compound with one d electron that really has none, as it does the metal SrVO₃, and VO₂, whose ions really pair."], "caution": "The crystal's structure or ground state is in some doubt; see the notes after the results.", "structure": {"cell": {"a": 14.562, "b": 7.153, "c": 10.452, "beta": 126.57}, "sites": [["Hf", "4a", 0, 0.2433, 0], ["V", "4a", 0.1284, 0.4064, 0.8181], ["V", "4a", 0.2543, 0.0413, 0.7553], ["V", "4a", 0.3645, 0.3987, 0.6746], ["O", "4a", 0.0259, 0.3536, 0.8425], ["O", "4a", 0.091, 0.4554, 0.1606], ["O", "4a", 0.1451, 0.0828, 0.1007], ["O", "4a", 0.2005, 0.192, 0.8217], ["O", "4a", 0.2467, 0.4907, 0.5038], ["O", "4a", 0.3242, 0.1715, 0.6953], ["O", "4a", 0.3497, 0.1072, 0.4005], ["O", "4a", 0.4042, 0.4695, 0.3333], ["O", "4a", 0.4708, 0.3779, 0.6549]], "relaxed_in": "r²SCAN+U (U = 1 eV on V)", "starting_structure": "a calculated one from the Alexandria database"}, "values": {"filled_shells": {"Hf 5d": {"electrons_per_atom": 1.6, "centre_eV": -5.22, "lower_mark_eV": -6.3, "upper_mark_eV": -3.6}, "V 3d": {"electrons_per_atom": 2.9, "centre_eV": -5.18, "lower_mark_eV": -6.3, "upper_mark_eV": -2.1}, "O 2p": {"electrons_per_atom": 4.8, "centre_eV": -4.35, "lower_mark_eV": -6.2, "upper_mark_eV": -2.7}}, "shares_within_0.3_eV_of_the_valence_band_top_percent": {"V 3d": 72, "O 2p": 23, "Hf 5d": 2, "the rest": 3}, "shares_within_0.3_eV_of_the_conduction_band_bottom_percent": {"V 3d": 74, "O 2p": 14, "Hf 5d": 10, "the rest": 2}, "shares_of_the_highest_filled_state_percent": {"V 3d": 69, "O 2p": 27, "Hf 5d": 1, "the rest": 4}, "shares_of_the_lowest_empty_state_percent": {"V 3d": 76, "Hf 5d": 14, "O 2p": 9}, "other_spins_edge_below_the_valence_band_top_eV": 2.4, "other_spins_edge_above_the_conduction_band_bottom_eV": 0.29, "top_and_bottom_have_opposite_spins": false}, "ground_state": {"method": "r²SCAN+U", "program": "our DFT code", "energy_above_hull_meV_per_atom": 49, "magnetic_order": "ferromagnetic", "kind_of_order_is_decided_in_this_method": false}, "notes_on_the_results": {"notes": ["The remaining notes are on the crystal's structure and ground state.", "The magnetic order is undecided, since the lowest states are too close to rank with confidence.", "The electrons with a U may settle in several states, and this is the lowest that a search found in this cell."]}, "run_times": {"this_property": ["Our DFT code, r²SCAN+U single point with density of states (26 atoms, 5×5×5 k-mesh, 9×9×9 k-mesh for the density of states, spin-polarised): 5.2 min on 16 vCPUs (AMD EPYC)."]}}